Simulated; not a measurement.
{"formula": "BaNpO2(PO4)·H2O", "space_group": "P2_1/c", "property": "effective masses", "method": {"name": "r²SCAN without spin–orbit coupling or phonons, as the bare bands' conductivity masses, averaged over each edge's carriers at 300 K", "program": "The DFT code and BoltzTraP2 26.3.1"}, "notes": ["A carrier's mass is the harmonic mean over directions.", "The distance to the next band is the least at one k-point, among the states within 0.1 eV of the edge.", "The moments are held in their order, which a real crystal may have lost at 300 K. Another order, even of nearly the same energy, can halve or double a heavy mass.", "Values are capped at 50 mₑ. A heavier mass is only rough, and the interpolation's noise can make it far too light.", "In reality an actinide's 5f bands are much changed by spin–orbit coupling and by correlation, which are left out, so the figures for any edge that is made of them are only a rough guide.", "Coordinates of k are in the reciprocal axes of the conventional cell.", "The remaining notes are on the crystal's structure and ground state.", "A partly filled 5f shell has several states in r²SCAN, and a calculation can end in one that is up to 0.1 eV per atom above the lowest, with another gap and another ranking of the magnetic orders.", "The ground state's moments on neptunium are the spins alone, without the orbital moments that spin–orbit coupling brings. The real moments on neptunium, and their order, may be quite different, or they may vanish.", "r²SCAN puts the filled 5f levels of neptunium too high and the empty ones too low, so the real gap may be much wider than r²SCAN's, as it was by 1.5 to 2 eV in our tests of three dioxides.", "With spin–orbit coupling a gap in r²SCAN is usually too narrow, so it needn't be nearer the real one than the gap without.", "r²SCAN can choose the wrong magnetic order, or give one to a crystal that really has none."], "caution": "Some of these results are doubtful; see the notes after them.", "values": {"electron_mass_mₑ": 32, "electron_masses_by_direction_mₑ": {"along b": 19, "along c": 24, "normal to the bc plane": "over 50"}, "electron_density_of_states_mass_mₑ": 17, "effective_density_of_conduction_states_at_300_K_per_cm3": 1.8e+21, "conduction_bottom_at": "zone-boundary point k = (0.5, 0, 0)", "distance_to_the_next_conduction_band_of_its_spin_eV": 0.0, "hole_mass_mₑ": "over 50", "hole_masses_by_direction_mₑ": {"along b": 45, "along c": "over 50", "normal to the bc plane": "over 50"}, "hole_density_of_states_mass_mₑ": 23, "effective_density_of_valence_states_at_300_K_per_cm3": 2.8e+21, "valence_top_at": "zone-boundary point k = (0.5, 0.5, 0)", "distance_to_the_next_valence_band_of_its_spin_eV": 0.0}, "structure": {"cell": {"a": 6.85, "b": 7.082, "c": 13.221, "beta": 102.56}, "sites": [["Ba", "4e", 0.0718, 0.0576, 0.3537], ["Np", "4e", 0.4724, 0.2303, 0.1788], ["H", "4e", 0.1098, 0.0681, 0.9788], ["H", "4e", 0.1528, 0.5394, 0.3848], ["P", "4e", 0.4166, 0.7149, 0.077], ["O", "4e", 0.0732, 0.0637, 0.904], ["O", "4e", 0.2022, 0.2328, 0.6735], ["O", "4e", 0.2052, 0.6524, 0.0291], ["O", "4e", 0.2497, 0.7041, 0.3048], ["O", "4e", 0.4262, 0.6057, 0.6452], ["O", "4e", 0.4492, 0.2372, 0.5009], ["O", "4e", 0.478, 0.0639, 0.3408]], "relaxed_in": "r²SCAN", "starting_structure": "a calculated one from the Materials Project"}, "ground_state": {"method": "r²SCAN", "program": "dft", "energy_above_hull_meV_per_atom": 0, "magnetic_order": "antiferromagnetic", "kind_of_order_is_decided_in_this_method": false}, "notes_on_the_results": {"notes": ["Electrons, whose edge lies at the zone-boundary point k = (0.5, 0, 0): 19.4 mₑ along b, 24.4 along c and over 3500 normal to the bc plane, with a harmonic mean of 32.4. Their density-of-states mass, with all bands and valleys, is 17.2 mₑ. At the edge's own wavevector, the next band of its spin lies 0.04 eV higher. Among the states within 0.1 eV of the edge, that vertical distance falls to zero.", "Holes, whose edge lies at the zone-boundary point k = (0.5, 0.5, 0): 44.7 mₑ along b, 80 along c and over 5200 normal to the bc plane, with a harmonic mean of 86. Their density-of-states mass, with all bands and valleys, is 23.3 mₑ. At the edge's own wavevector, the next band of its spin lies 0.03 eV lower. Among the states within 0.1 eV of the edge, that vertical distance falls to zero.", "The gap of these bands, 1.83 eV, is well under HSE06's, 4.09, so their edges may be other states than the real ones, or have other shapes.", "The interpolation failed our checks on a uniform k-mesh of 90 points, so these masses are from one of 270, with any finer points near the band edges.", "A check of the slopes at some points suggests that the interpolation makes the electrons about 9% too heavy.", "A check of the slopes at some points suggests that the interpolation makes the holes about 8% too heavy.", "The remaining notes are on the crystal's structure and ground state.", "The magnetic order is undecided, since the lowest states are too close to rank with confidence.", "The gap depends on the order: in r²SCAN and on the same k-points, another state, with a net moment of 1.0 μB per formula unit, has a gap that is 0.07 eV narrower.", "The ground state's band edges weren't searched for again with spin–orbit coupling, so its gap with that may be too wide."], "on_the_method": {"known_error": "We have no test on magnets or on bands as narrow as its electrons' and holes', whose masses depend strongly on the functional, and whose real carriers often hop as small polarons."}}, "run_times": {"this_property": ["r²SCAN single point with band energies, 10 runs (48 atoms, 72 k-points, spin-polarised): from 3.0 min (bands at 1 k-point) to 16 min (bands at 320 k-points) on 16 vCPUs (AMD EPYC), summing to 86 min.", "BoltzTraP2, band interpolation and Boltzmann transport, 2 runs (48 atoms, 24 bands): 6 s (78 irreducible k-points) and 6 s (179 irreducible k-points) on 4 vCPUs (Intel Xeon).", "Together these used 23 vCPU-hours."]}}